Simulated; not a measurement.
{"formula": "Ca2MnTiO6", "space_group": "I4/m", "property": "electric field gradients and quadrupole couplings", "method": {"name": "r²SCAN+U (U = 1.7 eV on Mn and 1.4 eV on Ti)", "program": "dft", "known_error": "In our tests on 74 crystals, none a known magnet or with a U, 83 quadrupole couplings lay typically 10% from the measured ones, but small ones can be far off, and in four salts with nearly degenerate d orbitals Fe's Mössbauer splittings were mostly 1.6 to 3 times too large."}, "notes": ["The gradients are for atoms at rest. Vzz is the tensor's principal value of largest size. A coupling is the size of eQVzz/h, for the isotope's tabulated quadrupole moment Q (Stone, IAEA, INDC(NDS)-0833, 2021). A site's number counts its element's sites in the structure's order.", "The gradients are those of the magnetic state, whose order, uneven filling of the orbitals or slight distortion can give a site a gradient or an asymmetry that the structure's symmetry forbids. Where it makes a site's atoms differ, the largest is given. An NQR line leaves out the hyperfine field of that order, which would split it.", "The remaining notes are on the crystal's structure and ground state.", "A real form can lie above another if it is made at high pressure or temperature. DFT can also misrank two forms, as r²SCAN puts rutile above anatase, and hcp Co above bcc.", "In our tests on oxides, the gap in r²SCAN with a U missed measured ones by 0.5 eV on average, and was about as often too wide as too narrow.", "r²SCAN+U can choose the wrong magnetic order, or give one to a crystal that really has none."], "caution": "The crystal's structure or ground state is in some doubt; see the notes after the results.", "values": {"sites": {"Ca": {"Vzz_1e21_V_per_m2": -3.09, "asymmetry": 0.0, "isotope": "43Ca", "quadrupole_coupling_size_MHz": 3.05, "highest_NQR_line_MHz": 0.654}, "Mn": {"Vzz_1e21_V_per_m2": 0.67, "asymmetry": 0.0, "Vzz_axis": "along c (towards a neighbouring O)", "isotope": "55Mn", "quadrupole_coupling_size_MHz": 5.38, "highest_NQR_line_MHz": 1.61}, "Ti": {"Vzz_1e21_V_per_m2": 0.82, "asymmetry": 0.0, "isotope": "49Ti", "quadrupole_coupling_size_MHz": 4.9, "highest_NQR_line_MHz": 1.05}, "O1": {"Vzz_1e21_V_per_m2": 6.39, "asymmetry": 0.0, "isotope": "17O", "quadrupole_coupling_size_MHz": 3.95, "highest_NQR_line_MHz": 1.19}, "O2": {"Vzz_1e21_V_per_m2": 6.8, "asymmetry": 0.07, "isotope": "17O", "quadrupole_coupling_size_MHz": 4.21, "highest_NQR_line_MHz": 1.26}}}, "structure": {"cell": {"a": 5.294, "c": 7.662}, "sites": [["Ca", "4d", 0, 0.5, 0.25], ["Mn", "2a", 0, 0, 0], ["Ti", "2b", 0, 0, 0.5], ["O", "4e", 0, 0, 0.2463], ["O", "8h", 0.1928, 0.2999, 0]], "relaxed_in": "r²SCAN+U (U = 1.7 eV on Mn and 1.4 eV on Ti)", "starting_structure": "a calculated one from the Open Quantum Materials Database"}, "ground_state": {"method": "r²SCAN+U", "program": "dft", "energy_above_hull_meV_per_atom": 13, "magnetic_order": "antiferromagnetic"}, "notes_on_the_results": {"notes": ["By Löwdin's projections, Mn's d orbitals hold 4.97 electrons, and dxy + dx²−y² − (dxz + dyz)/2 − dz² is +0.02, with z along the axis of Vzz. These counts move charge from anions to cations, so they compare only between sites with like neighbours, and to about 0.03 electron. A positive imbalance makes Vzz more positive, but uneven p orbitals, which aren't counted, often outweigh it.", "The remaining notes are on the crystal's structure and ground state.", "The crystal lies 13 meV per atom above another structure of this formula, one from the Materials Project in space group P2_1/c."]}, "run_times": {"this_property": ["r²SCAN+U single point with electric field gradients (20 atoms, 200 k-points, spin-polarised): 12 s on 16 vCPUs (AMD EPYC).", "r²SCAN+U single point (20 atoms, 200 k-points, spin-polarised): 16 s on 16 vCPUs (AMD EPYC).", "Together these used 7.5 vCPU-minutes."]}}